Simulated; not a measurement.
{"formula": "NaTmS2", "space_group": "R-3m", "property": "electronic permittivity and Born charges", "method": {"name": "HSE06 perturbation theory, with the ions held, on the structure from r²SCAN", "program": "our DFT code", "known_error": "In our tests of HSE06 on 19 crystals without moments, the electronic permittivity was typically 2% from the measured one, and at worst 35% too low, but no tested crystal had 4f in the core."}, "notes": ["The indices and the reflectance, at normal incidence, hold well below the gap and above the vibrations, and the polarisability is by Clausius and Mossotti's relation. A single permittivity is a mean over directions, and the single index and the reflectance follow from the mean electronic permittivity. The principal indices are listed lowest first, and the birefringence is their spread.", "Tensors have x along a and y in the plane of a and b, and a Born tensor is that of the atom at its site's listed position, with a row for each direction of the field.", "The structure's stability wasn't tested in HSE06.", "The remaining notes are on the crystal's structure and ground state.", "Tm is calculated as trivalent, with its 4f electrons held in the core, so their moment and levels are left out. Its PAW file is pslibrary's, regenerated with an added f projector that was set by agreement with VASP.", "Tm's empty 4f level may really lie below the conduction band, and narrow the gap.", "The gap in r²SCAN is usually too narrow, unless a real 4f level lies inside it."], "caution": "The crystal's structure or ground state is in some doubt; see the notes after the results.", "structure": {"cell": {"a": 3.912, "c": 19.817}, "sites": [["Na", "3a", 0, 0, 0], ["Tm", "3b", 0, 0, 0.5], ["S", "6c", 0, 0, 0.2418]], "relaxed_in": "r²SCAN", "starting_structure": "a measured one from the Crystallography Open Database"}, "values": {"electronic_permittivity": 4.61, "refractive_index": 2.15, "principal_refractive_indices": [1.987, 2.224, 2.224], "birefringence": 0.237, "reflectance_below_the_gap": 0.133, "electronic_polarisability_Å3_per_formula_unit": 11.4, "electronic_permittivity_tensor": [[4.95, 0, 0], [0, 4.95, 0], [0, 0, 3.95]], "born_charges_e": [{"site": "Na", "mean": 1.25, "tensor": [[1.07, 0, 0], [0, 1.07, 0], [0, 0, 1.61]]}, {"site": "Tm", "mean": 3.39, "tensor": [[4.09, 0, 0], [0, 4.09, 0], [0, 0, 2.0]]}, {"site": "S", "mean": -2.32, "tensor": [[-2.58, 0, 0], [0, -2.58, 0], [0, 0, -1.81]]}]}, "ground_state": {"method": "r²SCAN", "program": "our DFT code", "energy_above_hull_meV_per_atom": 0, "magnetic_order_without_4f_moments": "none"}, "notes_on_the_results": {"notes": ["The remaining notes are on the crystal's structure and ground state.", "Learned potentials relaxed some other structures of this formula and put them higher, and DFT didn't calculate them, so one may still be lower."]}, "run_times": {"this_property": ["Our DFT code, HSE06 single point (4 atoms, 32 k-points): 7 s on 16 vCPUs (Intel Xeon).", "Our DFT code, HSE06 DFPT permittivity and Born charges with their ground state (4 atoms, 32 k-points, 256-point k-mesh for the field's response in a reduced basis, 400-point k-mesh for the sum of the electric susceptibility, 3×3×3 k-mesh for the exact exchange in that response): 4.5 min on 16 vCPUs (AMD EPYC).", "Together these used 74 vCPU-minutes."]}}